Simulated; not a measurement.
{"formula": "HoP", "space_group": "Fm-3m", "property": "optical response and colour of a metal", "method": {"name": "r²SCAN", "program": "our DFT code", "known_error": "In our tests on 21 metals, its reflectance near 633 nm missed the measured one by 4 percentage points in the median, but by 19 to 28 in copper, TiN and AuAl₂, and in an earlier test by 38 in VN."}, "notes": ["The spectrum is that of independent particles, without local fields or spin–orbit coupling. The free electrons' damping isn't calculated, but taken as 0.1 eV. The transitions between bands are smeared by 0.1 eV, and their lifetimes, which would smooth peaks and dips, are left out.", "A reflectance is a flat surface's at normal incidence, and the colour is that of its mirror reflection in daylight. They and ε are means over polarisations. The film is free-standing and has that mean ε, and the sunlight is AM1.5G. The sphere is far smaller than the wavelength, and a value for a range is a mean over photon energy.", "The 4f electrons of Ho are held in the core, so every transition from or to them is missing.", "The lowest plasmon is taken as the first energy at which ε₁ rises through zero with an ε₂ under 2, or under 5 if that zero is sharp. The strongest peak of energy loss can lie far higher. Over 8 eV ε₁ often grazes zero, so the plasmon can be many eV wide, and another zero could have counted. Its energy hasn't been tested against measurement.", "The remaining notes are on the crystal's structure and ground state.", "Ho is calculated as trivalent, with its 4f electrons held in the core, so their moment and levels are left out. Its PAW file is pslibrary's, regenerated with an added f projector that was set by agreement with VASP."], "values": {"unscreened_plasma_energy_of_free_electrons_eV": 2.04, "lowest_plasmon_eV": 11.59, "interband_onset_eV": null, "reflectance_percent": {"450 nm": 33, "550 nm": 34, "633 nm": 37, "650 nm": 37}, "permittivity_at_633_nm": {"ε1": 7.4, "ε2": 10}, "interband_ε2": {"0.5 eV": 0.91, "0.75 eV": 1.8, "1 eV": 9.2, "1.25 eV": 11, "1.5 eV": 12, "2 eV": 10, "3 eV": 8.7, "5 eV": 8.8}, "colour_CIELAB": {"L*": 66, "a*": 2, "b*": 2, "C*": 2}, "sunlight_absorbed_by_an_opaque_piece_percent": 63, "daylight_through_a_10_nm_film_percent": 42, "absorption_of_a_small_sphere_in_water_um2_per_um3": {"400 to 700 nm": 12, "700 to 1350 nm": 4.6}, "mean_interband_ε2_from_800_to_2500_nm": 7.2}, "structure": {"cell": {"a": 5.634}, "sites": [["Ho", "4a", 0, 0, 0], ["P", "4b", 0.5, 0.5, 0.5]], "relaxed_in": "r²SCAN", "starting_structure": "a measured one from the Crystallography Open Database"}, "ground_state": {"method": "r²SCAN", "program": "our DFT code", "energy_above_hull_meV_per_atom": 0, "magnetic_order_without_4f_moments": "none"}, "notes_on_the_results": {"notes": ["The mean ε₁ first rises through zero at 0.51 eV, but with an ε₂ of 3.8 that is too damped to count as a plasmon. With such a loss a zero counts only if its width is under a fifth of its energy, and this one's width is 0.11 eV, which depends on the assumed damping. The lowest zero that is sharp, or has little loss, is the plasmon at 11.59 eV.", "Up to 8 eV, the mean ε₂ of the transitions between bands has a local peak of 12 at 1.6 eV. It is already over 1 at 0.3 eV, the lowest energy that is looked at, so no onset is given. But it falls under 1 higher up. Counting only energies below 5 eV, it stays there longest from 0.49 eV, and that stretch ends at 0.70 eV. A clear window, in which it stays under 1 just above the plasmon, is looked for only where the plasmon lies under 5 eV.", "The absorption of a small sphere of it in water has no strong, clear peak between 0.5 and 5 eV, but rises to 40 μm² per μm³ by 5 eV. The sphere's plasmon needs ε₁ near −3.5 and a small ε₂."]}, "run_times": {"this_property": ["Our DFT code, r²SCAN single point with independent-particle optics (2 atoms, 11×11×11 k-mesh, 19 empty bands): 12 s on 4 vCPUs (AMD EPYC)."]}}